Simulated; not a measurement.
{"formula": "GaP", "space_group": "F-43m", "property": "infrared spectrum", "method": {"name": "r²SCAN, from the harmonic vibrations at Γ and the Born charges", "program": "dft", "known_error": "In our tests of r²SCAN on 200 measured infrared and Raman lines of 41 crystals, half of the frequencies were within 1.6% and nine in ten within 7%, soft ones worst, but no intensity was compared with a measurement."}, "notes": ["By symmetry, the optical modes are T2, seen in both Raman and infrared spectra.", "The lines are at their harmonic, transverse frequencies. Stability away from Γ wasn't calculated. Intensities are areas, averaged over directions and for a mole of the formula as it's written. A relative one has the largest as 100. Only the main shares of the kinetic energy are given.", "The remaining notes are on the crystal's structure and ground state.", "The gap in r²SCAN is typically 20 to 30% too narrow, by our tests."], "structure": {"cell": {"a": 5.451}, "sites": [["Ga", "4a", 0, 0, 0], ["P", "4c", 0.25, 0.25, 0.25]], "relaxed_in": "r²SCAN", "starting_structure": "a measured one from the Crystallography Open Database"}, "values": {"infrared_active_lines": 1, "strongest_line_cm-1": 360, "its_intensity_km_per_mol": 629, "total_intensity_km_per_mol": 629, "highest_polar_longitudinal_frequency_cm-1": 397, "lines": [{"frequency_cm-1": 360, "symmetry": "T2", "relative_intensity": 100, "raman_active": true, "kinetic_energy": "P 69%, Ga 31%"}]}, "measured": ["The measured highest Raman-active phonon that isn't an LO mode is 367 cm⁻¹, at 300 K, by Raman scattering (quoted by Samarasingha and Zollner, arXiv:2105.06662, 2021).", "A measured frequency includes anharmonicity, which a harmonic one leaves out, and a mode that the measurement doesn't see can lie higher.", "Measured: zone-centre LO phonon 50.1 meV, or 404 cm⁻¹ (300 K).", "Measured: zone-centre LO phonon 403 cm⁻¹ (zincblende, Raman).", "Measured: zone-centre LO phonon 403 cm⁻¹ (300 K, Raman)."], "ground_state": {"method": "r²SCAN", "program": "dft", "energy_above_hull_meV_per_atom": 0, "magnetic_order": "none"}, "notes_on_the_results": {"notes": ["The measured lines, matched by symmetry and order, are from Samarasingha and Zollner (arXiv:2105.06662; at 300 K).", "The Born charges, as means over directions and each element's atoms, are 2.15 for Ga and −2.15 for P. A flat surface's strongest phonon polariton, at which the permittivity is −1, lies at 393 cm⁻¹."]}, "run_times": {"this_property": ["r²SCAN DFPT Γ-point phonons, permittivity and Born charges with their ground state (2 atoms, 7×7×7 k-mesh, 8×8×8 k-mesh for the field's response in a reduced basis): 32 s on 4 vCPUs (Intel Xeon)."]}}